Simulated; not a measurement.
{"formula": "KYPuCl6", "space_group": "P-31c", "property": "relaxed structure and formation energy", "method": {"name": "r²SCAN+rVV10", "program": "dft", "known_error": "On compounds of Pa to Cm in our tests, with or without rVV10, it missed over 50 measured formation enthalpies by 0.07 to 0.08 eV per atom and 147 volumes by 2.2% on average."}, "notes": ["A learned potential took the relaxation's first steps, and DFT finished it. No distortion of lower symmetry was looked for, except any that an order of spins or orbitals brings, so the crystal may be unstable against one.", "The values with spin–orbit coupling rest on a further run, with no atom moved and the spins started along c. All the others leave it out. With Pa to Cm we haven't tested the coupling's effect on the formation energy against measurement, and it can differ much between functionals and between programs.", "The hull is built from a list of measured and predicted phases of these elements, in the same method. Most of those were relaxed by a learned potential and then loosely by DFT, which in a few left the potential's cell as it was.", "In our tests the cohesive energies of 22 transition metals missed by 0.4 eV per atom on average, and a compound carries its elements' errors in proportion.", "In our tests the cohesive energies of Th to Cm missed by up to 1 eV per atom.", "The density takes Pu's mass number as 244.", "Our list of phases has no other structure of this formula, so none was compared.", "A partly filled 5f shell has several states in r²SCAN, and a calculation can end in one that is up to 0.1 eV per atom above the lowest, with another gap and another ranking of the magnetic orders.", "The moments on plutonium are the spins alone, without the orbital moment, which opposes the spin and is usually as large or larger. The real moments on plutonium, and their order, may be quite different, or they may vanish. With five 5f electrons plutonium's real moment is about 1 μB at most, and with six it is zero, so a larger spin here doesn't mean a larger real moment.", "Plutonium has no stable isotope, so this crystal is radioactive.", "Its two gaps alone don't show whether spin–orbit coupling has inverted the bands.", "With spin–orbit coupling a gap in r²SCAN+rVV10 is usually too narrow, unless the bands are inverted, so it needn't be nearer the real one than the gap without.", "r²SCAN+rVV10 can choose the wrong magnetic order, or give one to a crystal that really has none."], "caution": "Some of these results are doubtful; see the notes after them.", "values": {"formation_energy_eV_per_atom": -2.467, "energy_above_hull_meV_per_atom": 58, "cohesive_energy_eV_per_atom": 4.34, "band_gap_eV": 0.65, "gap_is_direct": true, "least_direct_gap_eV": 0.65, "density_g_per_cm3": 3.45, "volume_Å3_per_atom": 31.29, "magnetic_order": "ferromagnetic", "kind_of_order_is_decided_in_this_method": false, "net_moment_μB_per_formula_unit": 6.0, "formation_energy_with_spin_orbit_eV_per_atom": -2.431, "band_gap_with_spin_orbit_eV": 0.4, "dimensions_of_bonding": 3, "is_polar": false, "nearest_neighbours_Å": {"Y–Cl": 2.65, "Pu–Cl": 2.84, "K–Cl": 3.09}, "neighbours": {"K": "6 Cl at 3.09 Å [KCl₆ octahedron, angles 86 to 94°]", "Y": "6 Cl at 2.65 Å [YCl₆ octahedron, angles 86 to 93°]", "Pu": "6 Cl at 2.84 Å [PuCl₆ octahedron, angles 79 to 94°]", "Cl": "1 Y at 2.65 Å, 1 Pu at 2.84 Å and 1 K at 3.09 Å"}, "lowest_mixture_of_other_formulas": [{"formula": "K2YCl5", "space_group": "Pnma", "share_of_atoms": 0.395, "formation_energy_eV_per_atom": -2.572, "structure_is_from": "the Materials Project"}, {"formula": "Pu2Cl5", "space_group": "C2/c", "share_of_atoms": 0.389, "formation_energy_eV_per_atom": -2.505, "structure_is_from": "OQMD"}, {"formula": "KY2Cl7", "space_group": "P2_1/c", "share_of_atoms": 0.123, "formation_energy_eV_per_atom": -2.654, "structure_is_from": "the Materials Project"}, {"formula": "Y2Cl3", "space_group": "C2/m", "share_of_atoms": 0.093, "formation_energy_eV_per_atom": -2.239, "structure_is_from": "the Materials Project"}], "energy_above_that_mixture_meV_per_atom": 58}, "structure": {"cell": {"a": 7.172, "c": 12.645}, "sites": [["K", "2b", 0, 0, 0], ["Y", "2c", "1/3", "2/3", 0.25], ["Pu", "2d", "2/3", "1/3", 0.25], ["Cl", "12i", 0.0201, 0.3734, 0.1307]], "relaxed_in": "r²SCAN+rVV10", "before_relaxation": {"source": "a calculated one from the Alexandria database", "space_group": "P-31c", "cell": {"a": 7.16, "c": 13.738}, "sites": [["K", "2b", 0, 0, 0], ["Y", "2c", "1/3", "2/3", 0.25], ["Pu", "2d", "2/3", "1/3", 0.25], ["Cl", "12i", 0.0171, 0.3719, 0.1381]]}}, "notes_on_the_results": {"notes": ["Through its 6 Cl, Y shares edges with 3 Pu. Through its 6 Cl, Pu shares edges with 3 Y. That count leaves out K.", "The formation energy is relative to bcc K, hcp Y (ferromagnetic in r²SCAN+rVV10, unlike the real metal; the moments lower that metal by about 40 meV per Y atom), distorted δ-Pu (not its usual form, antiferromagnetic in r²SCAN+rVV10, unlike the real metal) and Cl₂ molecules.", "The magnetic order is undecided, since the lowest states are too close to rank with confidence. The spins lie 7.2 Å or more apart and hardly couple, so they would be paramagnetic at all but the lowest temperatures.", "The band gap is direct, at M. Both edges of the gap belong to the majority spin. The valence bands are as high at Γ, to within 0.01 eV. r²SCAN puts the filled 5f levels of plutonium too high and the empty ones too low, so the real gap may be much wider than r²SCAN's, as it was by 1.5 to 2 eV in our tests of three dioxides."]}, "run_times": {"relaxation_and_ground_state": ["The learned potential PET-OMat, first guess at the structure, which DFT may not use (18 atoms): 7 s on 4 vCPUs (AMD EPYC).", "r²SCAN+rVV10 single point, 14 runs (spin-polarised): from 12 s (18 atoms, 48 k-points, light settings) to 91 s (36 atoms, 24 k-points, light settings) on 16 vCPUs, summing to 12 min.", "r²SCAN+rVV10 single point, 2 runs (18 atoms, 32 k-points, spin-polarised, light settings): 65 to 74 s each on 4 vCPUs (Intel Xeon).", "r²SCAN+rVV10 relaxation, 4 runs (spin-polarised): from 60 s (18 atoms, 48 k-points, 2 steps) to 13 min (36 atoms, 32 k-points, 7 steps) on 16 vCPUs (Intel Xeon), summing to 19 min.", "r²SCAN+rVV10 single point with band energies, 3 runs (18 atoms, spin-polarised): from 61 s (75 k-points, bands at 53 k-points) to 78 s (32 k-points, bands at 12 k-points) on 16 vCPUs (Intel Xeon), summing to 3.5 min.", "r²SCAN+rVV10+SOC single point with band energies, 2 runs (18 atoms, 32 k-points): 7.2 min (bands at 12 k-points) and 17 min (with a search for the band edges over many further k-points) on 16 vCPUs (Intel Xeon).", "Together these used 16 vCPU-hours."]}}